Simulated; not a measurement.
{"formula": "Sr2YAu2", "space_group": "P4/mbm", "property": "plasma frequency and Fermi velocity", "method": {"name": "r²SCAN", "program": "The DFT code and BoltzTraP2 26.3.1", "known_error": "In our tests on 28 metals, its plasma frequencies missed the measured ones by 13% in the median and were mostly too high, most of all in the magnets Fe and FeSn, at 1.7 and 2.6 times the measured."}, "notes": ["BoltzTraP2 interpolated the bands from 1179 irreducible k-points. The sums over the Fermi surface are at 300 K, without spin–orbit coupling. The plasma frequency is Drude's, unscreened. All electrons are taken to have one mean free path λ, which isn't calculated. Correlations that make electrons heavier are left out."], "structure": {"cell": {"a": 8.013, "c": 4.637}, "sites": [["Sr", "4g", 0.1642, 0.6642, 0], ["Y", "2b", 0, 0, 0.5], ["Au", "4h", 0.3621, 0.8621, 0.5]], "relaxed_in": "r²SCAN", "starting_structure": "a calculated one from the Alexandria database"}, "values": {"plasma_frequency_eV": 2.6, "rms_fermi_velocity_1e5_m_per_s": 3.39, "resistivity_times_mean_free_path_1e-16_ohm_m2": 26.1, "lowest_plasma_frequency_eV": 2.48, "highest_plasma_frequency_eV": 2.66, "resistivity_times_mean_free_path_along_best_axis_1e-16_ohm_m2": 24.7, "resistivity_times_mean_free_path_along_worst_axis_1e-16_ohm_m2": 29.3}, "ground_state": {"method": "r²SCAN", "program": "dft", "energy_above_hull_meV_per_atom": 98, "magnetic_order": "none"}, "notes_on_the_results": {"notes": ["The plasma frequency is 2.66 eV in the ab plane and 2.48 along c, with a root mean square of 2.60. On their own k-mesh, these sums have 0.67 states per eV and atom at the Fermi level.", "The resistivity times λ is 24.7 × 10⁻¹⁶ Ω m² in the ab plane and 29.3 along c, with a harmonic mean of 26.1."]}, "run_times": {"this_property": ["r²SCAN single point with band energies (10 atoms, 160 k-points, bands at 36 k-points): 30 s on 4 vCPUs (Intel Xeon).", "r²SCAN single point with band energies, 8 runs (10 atoms, 160 k-points): from 14 s (bands at 320 k-points) to 80 s (bands at 1,179 k-points) on 16 vCPUs, summing to 4.1 min.", "BoltzTraP2, band interpolation and Boltzmann transport, 5 runs (10 atoms, 8 bands): from 3 s (36 irreducible k-points) to 11 s (1,179 irreducible k-points) on 4 vCPUs (AMD EPYC), summing to 24 s.", "Together these used 70 vCPU-minutes."]}}